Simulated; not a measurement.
{"formula": "BiPaSi2O8", "space_group": "I-4m2", "property": "refractive index and optical absorption", "method": {"name": "r²SCAN by independent particles, moved to HSE06's gap, without excitons, local fields, phonons or spin–orbit coupling", "program": "dft", "known_error": "In our tests on 54 crystals with direct gaps over 1.2 eV, it missed the refractive index measured below the gap by 3% on average, while Abbe numbers were about a quarter too high, and absorption near the edge was often only half the measured."}, "notes": ["If p, d or f levels of Bi and Pa form a band edge, spin–orbit coupling mixes them, which can brighten a weak or forbidden transition, though not one that parity forbids, and can shrink the spread between polarisations. r²SCAN misplaces the f levels of Pa, so the transitions from or to them are unreliable.", "The onsets share the error of HSE06's gap. In our three tests on gaps that end in an empty f level, HSE06 without spin–orbit coupling lay 0 to 1.1 eV above the measured optical gap.", "Coordinates of k are in the reciprocal axes of the conventional cell.", "The remaining notes are on the crystal's structure and ground state.", "Few compounds of Pa have been made, so a missing competing phase is likelier than usual.", "Where empty 5f levels set the gap, that in r²SCAN can be far narrower than a hybrid functional's, and we haven't tested it against measurement.", "With spin–orbit coupling a gap in r²SCAN is usually too narrow, so it needn't be nearer the real one than the gap without."], "caution": "Some of these results are doubtful; see the notes after them.", "structure": {"cell": {"a": 7.021, "c": 6.22}, "sites": [["Bi", "2a", 0, 0, 0], ["Pa", "2c", 0, 0.5, 0.25], ["Si", "2b", 0, 0, 0.5], ["Si", "2d", 0, 0.5, 0.75], ["O", "8i", 0.1849, 0, 0.6614], ["O", "8i", 0.3279, 0, 0.074]], "relaxed_in": "r²SCAN", "starting_structure": "a calculated one from the Alexandria database"}, "values": {"refractive_index_at_long_wavelengths": 2.02, "electronic_permittivity": 4.07, "refractive_index_at_589_nm": 2.08, "refractive_index_at_589_nm_by_polarisation": {"across c": 2.06, "along c": 2.11}, "birefringence_at_long_wavelengths": 0.055, "birefringence_at_589_nm": 0.051, "abbe_number": 23, "onset_of_direct_absorption_at_1_per_μm_eV": 3.71, "onset_above_band_gap_eV": 0.17, "onset_of_direct_absorption_at_10_per_μm_eV": 4.06, "direct_absorption_at_589_nm_per_μm": 0, "efficiency_of_an_ideal_solar_cell_0.5_μm_thick_by_direct_absorption_percent": 0.5}, "ground_state": {"method": "r²SCAN", "program": "dft", "energy_above_hull_meV_per_atom": 36, "magnetic_order": "none"}, "notes_on_the_results": {"notes": ["Every transition is moved up by 1.13 eV, which makes the least direct gap 3.63 eV, as in HSE06. The band gap in HSE06 is 3.53 eV, and without phonons nothing is absorbed between the two.", "The transition across r²SCAN's least direct gap, at the zone-boundary point k = (0.5, 0.5, 0), is forbidden or nearly so: its Kane energy 2|p|²/m is under 0.01 eV. The first transition at that point whose mean Kane energy is 1 eV or more lies 2.78 eV higher.", "Some polarisation reaches 1 per μm at 3.70 eV, and at 3.88 eV all of them do, a spread of 0.19 eV. By axis, it is first reached at 3.70 eV across c and 3.88 eV along c.", "Up to 11 eV, the mean ε₂, smoothed by 0.1 eV, has peaks of 3.5 at 5.6 eV, 3.8 at 7.4 eV and 6.0 at 9.1 eV.", "Spin–orbit coupling, which is left out, narrows the least direct gap by 0.25 eV, and may move the onsets by as much."]}, "run_times": {"this_property": ["HSE06 single point (12 atoms, 4×4×4 k-mesh): 9 s on 16 vCPUs (AMD EPYC).", "r²SCAN single point with independent-particle optics (12 atoms, 5×5×5 k-mesh, 89 bands, k·p interpolation between the k-points): 39 s on 4 vCPUs (Intel Xeon).", "r²SCAN single point with independent-particle optics (12 atoms, 5×5×5 k-mesh, 1 k-point for the optics, 30 empty bands): 14 s on 4 vCPUs (Intel Xeon).", "Together these used 5.9 vCPU-minutes."]}}